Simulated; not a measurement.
{"formula": "C5H11MnNO6", "space_group": "Cc", "property": "magnetic ground state among collinear orders", "method": {"name": "r²SCAN+U+rVV10 (U = 1.7 eV on Mn)", "program": "dft", "known_error": "On oxides and halides with a U in our tests, it told rightly whether a magnet has a net moment or is an antiferromagnet in 158 of 184, missed measured ordered moments by 0.3 μB on average, and gave an order to 10 of 11 that really have none. Its competing phases and elements may have used one too. Put on one zero, their energies agreed within 0.13 meV per atom in nine of ten, but about one magnetic run in fifty ended in another state."}, "notes": ["The moments are spins alone, and a site's is that within a sphere whose radius is about 0.4 of its atom's shortest bond.", "In our tests on oxides of divalent Mn or Ni, the gap in r²SCAN with a U was mostly too narrow, by up to 1.8 eV."], "caution": "Some of these results are doubtful; see the notes after them.", "values": {"magnetic_order": "antiferromagnetic", "kind_of_order_is_decided_in_this_method": true, "net_moment_μB_per_formula_unit": 0.0, "site_moments_μB": {"Mn": [4.27, -4.27]}, "list_of_orders": [{"order": "the ground state's order (spins opposed in all of the Mn–Mn pairs at 6.01 Å, all at 6.04 Å and all at 6.12 Å)", "energy_meV_per_magnetic_atom": -3.4}, {"order": "spins opposed in all of the Mn–Mn pairs at 6.01 Å, all at 6.04 Å and none at 6.12 Å", "energy_meV_per_magnetic_atom": -2.3}, {"order": "spins opposed in half of the Mn–Mn pairs at 6.01 Å, half at 6.04 Å and all at 6.12 Å", "energy_meV_per_magnetic_atom": -2.3}, {"order": "spins opposed in all of the Mn–Mn pairs at 6.01 Å, none at 6.04 Å and half at 6.12 Å", "energy_meV_per_magnetic_atom": -1.9}, {"order": "parallel spins", "energy_meV_per_magnetic_atom": 0}]}, "structure": {"cell": {"a": 14.338, "b": 8.313, "c": 8.728, "beta": 121.8}, "sites": [["N", "4a", 0.0039, 0.1976, 0.0073], ["H", "4a", 0.0116, 0.3926, 0.8612], ["H", "4a", 0.0631, 0.2072, 0.8339], ["H", "4a", 0.0535, 0.336, 0.5186], ["H", "4a", 0.114, 0.3622, 0.199], ["H", "4a", 0.1129, 0.1676, 0.2863], ["H", "4a", 0.1766, 0.1968, 0.1595], ["H", "4a", 0.2701, 0.0425, 1.0295], ["H", "4a", 0.2964, 0.4369, 0.4468], ["H", "4a", 0.4179, 0.2626, 0.2275], ["H", "4a", 0.4418, 0.2531, 0.5212], ["H", "4a", 0.4914, 0.4265, 0.49], ["Mn", "4a", 0.3025, 0.2514, 0.7679], ["C", "4a", 0.0544, 0.2031, 0.5201], ["C", "4a", 0.1094, 0.2331, 0.1755], ["C", "4a", 0.2655, 0.4752, 0.005], ["C", "4a", 0.3298, 0.0281, 0.514], ["C", "4a", 0.4984, 0.2368, 0.3451], ["O", "4a", 0.1448, 0.1317, 0.6037], ["O", "4a", 0.2515, 0.3331, 0.948], ["O", "4a", 0.2467, 0.4752, 0.622], ["O", "4a", 0.3572, 0.1644, 0.5899], ["O", "4a", 0.3663, 0.03, 0.9237], ["O", "4a", 0.4629, 0.3682, 0.9358]], "relaxed_in": "r²SCAN+U+rVV10 (U = 1.7 eV on Mn)", "starting_structure": "a measured one from the Crystallography Open Database"}, "ground_state": {"method": "r²SCAN+U+rVV10", "program": "dft", "energy_above_hull_meV_per_atom": 120}, "notes_on_the_results": {"notes": ["By their coarse meshes of k-points, the list's energies can be several meV off.", "Spins are opposed in all of the Mn–Mn pairs at 6.01 Å and in all at 6.04 Å. The spins form alternating (001) layers, 3.7 Å apart. With its spins parallel, the net moment is 5.00 μB per formula unit, which counts the spin outside the spheres too.", "This is the lowest state found from nine collinear starts. The list's distances and energies, per Mn, are from rougher runs with fewer k-points, on the structure relaxed from parallel spins. With the full k-points, and relaxed only where that promised a gain, this state lies 3.4 meV per Mn below parallel spins. Relaxing this order promised next to no gain, so its structure is the one to which the parallel start relaxed. In rougher runs, whose k-points may differ, another magnetic order has nearly the lowest one's energy, and a gap in r²SCAN+U+rVV10 that is about 0.4 eV narrower. The list leaves out further states, from −1.7 up."]}}